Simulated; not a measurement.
{"material": "amorphous Hf₅₉Sr₂₄Si₁₀Zr₇ oxide", "family": "amorphous high-κ oxides", "design": {"base": "Hf", "second": "Si", "second_percent": 10, "third": "Sr", "third_percent": 24, "fourth": "Zr", "fourth_percent": 7, "nitrogen": 0}, "nominal_atomic_percent": {"Hf": 21.38, "O": 63.77, "Si": 3.62, "Sr": 8.7, "Zr": 2.54}, "method": "One cell of this glass, which learned potentials quenched from the melt and DFT then relaxed. One cell's values scatter about the glass's. Springs kept the hot anions from pairing. So fast a quench leaves more disorder than a real glass has, and the composition may really crystallise or unmix. VASP then calculated the cells in r²SCAN+rVV10 at one k-point, without spin. A cell counts as relaxed if no force is over 0.15 eV/Å. A learned potential proposes how the ions follow a strain or a field, and directions in which it slides are pinned. That can leave one cell's modulus a fifth too high. The moduli are Voigt's averages, an upper bound. Neighbours are counted within 1.32 times the cation's usual distance to its three nearest anions, and their means are over the cations. The mean bond length averages each kind of bond's median. The formation energy is from the elements' crystals and molecules, whose runs had their own cutoff and k-meshes, with no correction. The electrons' responses are plain r²SCAN's. The spectrum is of independent electrons on a finer mesh, with the empty bands raised by HSE06's shift. Tauc's line is fitted where α is 30,000 to 200,000 per cm, and no gap is given where it ends well below the cells' lowest transitions. The index is at 633 nm, from ε∞ in a finite field, with that spectrum's dispersion.", "check_against_measurements": {"summary": "Against measurements on dense films and bulk glasses of oxides and oxynitrides, this method's mean error, and its root-mean-square error in a change, were: density 1% low and 5% (45 cases); Young's modulus 18% low and 21% (29 cases); index 1% high and 3% (34 cases); dielectric constant κ 3% low and 37% (76 cases); Tauc gap 13% low and 23% (31 cases, and 1 with no value). Over amorphous materials of all sorts, they were 1% high and 2% for 50 bond lengths, and 1% high and 13% for 53 coordination numbers. No formation energy or thermal conductivity was compared.", "properties": {"density": {"bar": "met", "least_change_taken_as_resolved": "12%"}, "Young's modulus": {"bar": "missed, with an error in a change of 21% (23% among films), against a bar of 11% and 64% for predicting no change", "least_change_taken_as_resolved": "26%"}, "refractive index": {"bar": "missed, with an error in a change of 4.1% among films, against a bar of 3.5% and 19% for predicting no change", "least_change_taken_as_resolved": "7%"}, "dielectric constant κ": {"bar": "missed, with an error in a change of 37% (45% among films), against a bar of 15% and 90% for predicting no change", "least_change_taken_as_resolved": "57%"}, "Tauc gap": {"bar": "missed, with an error in a change of 23%, against a bar of 9% and 39% for predicting no change", "least_change_taken_as_resolved": "26%"}, "mean bond length": {"bar": "missed, with an error in a change of 2.7% among films, against a bar of 2% and 22% for predicting no change", "least_change_taken_as_resolved": "4%"}, "mean coordination number": {"bar": "missed, with an error in a change of 13% (15% among films), against a bar of 10% and 69% for predicting no change", "least_change_taken_as_resolved": "17%"}}}, "atoms_in_the_cell": {"Hf": 22, "O": 65, "Si": 3, "Sr": 9, "Zr": 3}, "density_g_per_cm3": 6.706, "youngs_modulus_gpa": 73.329, "mean_coordination": 5.892, "mean_bond_length_angstrom": 2.207, "formation_energy_ev_per_atom": -3.541, "bulk_modulus_gpa": 66.715, "shear_modulus_gpa": 27.843, "failures": [], "structure_from_the_learned_potential": {"cubic_cell_side_angstrom": 11.525, "positions_angstrom": {"Hf": [[7.199, 2.269, 4.322], [10.972, 7.352, 0.16], [8.765, 5.315, 7.522], [8.314, 8.408, 6.895], [7.733, 5.016, 1.093], [2.287, 1.994, 8.502], [10.585, 2.051, 0.66], [0.564, 4.157, 6.343], [3.021, 5.19, 8.418], [0.097, 4.224, 9.718], [5.217, 4.343, 2.91], [2.571, 2.122, 2.503], [6.051, 5.726, 9.231], [4.271, 2.885, 5.905], [5.934, 6.145, 5.85], [10.252, 10.293, 10.785], [8.951, 10.577, 4.614], [7.582, 7.828, 3.207], [10.729, 1.821, 3.675], [4.424, 7.948, 3.537], [8.097, 11.048, 8.751], [8.462, 3.27, 10.0]], "O": [[3.771, 9.496, 4.904], [7.258, 4.118, 8.315], [0.398, 9.071, 11.324], [10.23, 10.597, 8.846], [8.673, 9.454, 3.0], [9.16, 2.631, 4.649], [4.295, 2.443, 8.032], [7.77, 5.176, 5.628], [5.373, 7.629, 9.579], [9.725, 8.928, 5.473], [2.619, 3.815, 6.807], [3.158, 7.518, 2.221], [5.82, 9.09, 2.758], [0.163, 3.978, 0.397], [8.318, 10.898, 10.741], [5.759, 4.632, 1.051], [0.478, 2.292, 5.335], [2.593, 1.186, 10.156], [9.594, 1.228, 2.201], [0.415, 2.884, 8.114], [4.051, 0.816, 5.716], [7.441, 4.091, 3.081], [0.617, 2.042, 2.13], [10.499, 4.001, 2.75], [9.724, 7.089, 7.448], [3.367, 3.955, 2.002], [4.05, 8.918, 7.502], [9.72, 4.755, 9.211], [1.666, 8.318, 6.182], [1.602, 0.531, 7.274], [8.196, 10.624, 6.585], [0.443, 6.285, 1.791], [6.908, 8.077, 5.365], [3.545, 9.44, 10.16], [9.172, 6.619, 3.688], [9.753, 5.733, 0.877], [10.026, 4.167, 6.499], [6.331, 2.366, 6.122], [4.862, 5.4, 7.492], [2.249, 0.208, 3.449], [2.837, 2.607, 4.461], [9.426, 8.396, 11.087], [7.465, 5.266, 10.602], [2.828, 7.157, 8.915], [7.635, 9.112, 8.638], [0.336, 6.263, 10.369], [11.255, 0.278, 0.06], [6.521, 2.5, 10.195], [4.027, 7.128, 5.524], [2.169, 3.867, 9.737], [5.771, 6.407, 3.608], [10.633, 0.092, 4.707], [11.484, 5.368, 4.869], [7.235, 0.284, 4.245], [7.105, 6.679, 7.586], [7.424, 7.016, 1.421], [8.431, 1.631, 8.495], [3.683, 1.047, 1.322], [10.416, 2.524, 10.197], [0.928, 5.439, 7.915], [8.725, 3.24, 0.469], [5.021, 4.49, 4.995], [5.404, 2.355, 3.353], [4.354, 5.075, 10.024], [6.186, 0.116, 8.414]], "Si": [[3.963, 8.347, 9.113], [3.248, 8.467, 6.106], [11.028, 4.956, 1.549]], "Sr": [[10.615, 1.079, 7.278], [2.228, 10.862, 0.01], [0.444, 7.836, 8.287], [7.048, 8.726, 11.145], [4.903, 11.398, 3.12], [4.37, 2.793, 11.183], [2.737, 5.941, 0.523], [5.643, 10.599, 6.369], [11.475, 7.668, 4.309]], "Zr": [[6.337, 2.091, 8.263], [9.448, 4.805, 4.464], [2.085, 0.802, 5.295]]}}, "structure_relaxed_by_dft": {"cubic_cell_side_angstrom": 11.482, "positions_angstrom": {"Hf": [[7.167, 2.258, 4.29], [10.952, 7.331, 0.176], [8.743, 5.295, 7.496], [8.287, 8.375, 6.876], [7.707, 4.994, 1.076], [2.268, 1.971, 8.475], [10.53, 2.022, 0.672], [0.579, 4.142, 6.317], [3.011, 5.173, 8.388], [0.101, 4.188, 9.691], [5.196, 4.353, 2.89], [2.553, 2.132, 2.486], [6.034, 5.69, 9.197], [4.254, 2.87, 5.869], [5.911, 6.121, 5.83], [10.22, 10.243, 10.727], [8.919, 10.54, 4.576], [7.55, 7.799, 3.201], [10.682, 1.809, 3.67], [4.386, 7.937, 3.522], [8.066, 11.009, 8.715], [8.438, 3.242, 9.96]], "O": [[3.74, 9.473, 4.896], [7.238, 4.092, 8.274], [0.427, 9.01, 11.135], [10.188, 10.56, 8.784], [8.649, 9.42, 2.961], [9.116, 2.618, 4.648], [4.267, 2.419, 8.006], [7.735, 5.152, 5.603], [5.374, 7.592, 9.549], [9.682, 8.895, 5.439], [2.618, 3.803, 6.778], [3.128, 7.551, 2.179], [5.796, 9.071, 2.755], [0.164, 3.946, 0.4], [8.293, 10.883, 10.705], [5.724, 4.634, 1.024], [0.468, 2.289, 5.303], [2.532, 1.168, 10.141], [9.521, 1.207, 2.218], [0.404, 2.873, 8.064], [4.035, 0.806, 5.668], [7.406, 4.078, 3.051], [0.599, 2.029, 2.126], [10.462, 3.973, 2.747], [9.71, 7.063, 7.42], [3.341, 3.964, 1.997], [4.046, 8.894, 7.494], [9.695, 4.72, 9.171], [1.65, 8.29, 6.19], [1.595, 0.522, 7.232], [8.165, 10.582, 6.56], [0.445, 6.269, 1.792], [6.874, 8.047, 5.337], [3.588, 9.428, 10.166], [9.137, 6.597, 3.676], [9.718, 5.71, 0.868], [10.0, 4.151, 6.467], [6.313, 2.353, 6.096], [4.848, 5.37, 7.464], [2.226, 0.195, 3.401], [2.804, 2.606, 4.442], [9.386, 8.381, 11.124], [7.463, 5.232, 10.549], [2.827, 7.14, 8.917], [7.623, 9.065, 8.629], [0.328, 6.214, 10.338], [11.208, 0.235, 0.11], [6.491, 2.5, 10.162], [4.003, 7.099, 5.509], [2.165, 3.831, 9.698], [5.733, 6.393, 3.583], [10.615, 0.072, 4.694], [11.452, 5.361, 4.848], [7.194, 0.274, 4.23], [7.091, 6.654, 7.558], [7.386, 6.986, 1.418], [8.401, 1.626, 8.458], [3.685, 1.066, 1.311], [10.389, 2.48, 10.157], [0.942, 5.423, 7.892], [8.7, 3.216, 0.478], [5.003, 4.481, 4.97], [5.353, 2.363, 3.366], [4.336, 5.059, 9.996], [6.153, 0.112, 8.377]], "Si": [[3.968, 8.327, 9.106], [3.235, 8.441, 6.104], [10.99, 4.931, 1.546]], "Sr": [[10.553, 1.081, 7.222], [2.215, 10.805, 0.054], [0.441, 7.821, 8.3], [7.006, 8.721, 11.137], [4.888, 11.369, 3.079], [4.341, 2.778, 11.135], [2.755, 5.936, 0.489], [5.623, 10.568, 6.321], [11.452, 7.654, 4.31]], "Zr": [[6.309, 2.087, 8.223], [9.419, 4.783, 4.455], [2.058, 0.778, 5.259]]}}, "run_times": ["melt and quench on the learned potential PET-MAD-S 1.6 (with VASP's single points, to correct its pressure), 6 runs (99 to 102 atoms): 9,502 to 14,158 s each on 4 vCPUs (AMD EPYC).", "r²SCAN+rVV10 relaxation in VASP, 6 runs (99 to 102 atoms): 483 to 1,127 s each on 16 vCPUs (AMD EPYC, Intel Xeon).", "r²SCAN response to a field in VASP, 4 runs (99 to 102 atoms): 1,187 to 2,772 s each on 16 vCPUs (AMD EPYC, Intel Xeon).", "r²SCAN+rVV10 force constants in VASP, 4 runs (99 to 102 atoms): 537 to 1,228 s each on 16 vCPUs (AMD EPYC, Intel Xeon).", "r²SCAN+rVV10 elastic constants in VASP, 6 runs (99 to 102 atoms): 1,056 to 2,121 s each on 16 vCPUs (AMD EPYC, Intel Xeon).", "HSE06 levels in VASP, 4 runs (99 to 102 atoms): 296 to 408 s each on 16 vCPUs (AMD EPYC, Intel Xeon).", "r²SCAN optical spectrum in VASP, 4 runs (99 to 102 atoms): 547 to 821 s each on 16 vCPUs (AMD EPYC, Intel Xeon)."]}